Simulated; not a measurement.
{"formula": "GdIn", "space_group": "Pmmm", "property": "optical response and colour of a metal", "method": {"name": "r²SCAN", "program": "dft", "known_error": "In our tests on 21 metals, its reflectance near 633 nm missed the measured one by 4 percentage points in the median, but by 19 to 28 in copper, TiN and AuAl₂, and in an earlier test by 38 in VN."}, "notes": ["The spectrum is that of independent particles, without local fields or spin–orbit coupling. The free electrons' damping isn't calculated, but taken as 0.1 eV. The transitions between bands are smeared by 0.1 eV, and their lifetimes, which would smooth peaks and dips, are left out.", "A reflectance is a flat surface's at normal incidence, and the colour is that of its mirror reflection in daylight. They and ε are means over polarisations. The film is free-standing and has that mean ε, and the sunlight is AM1.5G. The sphere is far smaller than the wavelength, and a value for a range is a mean over photon energy. The dip is the lowest clear local minimum from 390 to 750 nm, and its place is only rough.", "These are the figures of the magnetic order that is given, and can change much with that order. The plasma energy and colour can be far off if the moments are false. r²SCAN misplaces the f levels of Gd, so the transitions from or to them are unreliable.", "The lowest plasmon is taken as the first energy at which ε₁ rises through zero with an ε₂ under 2, or under 5 if that zero is sharp. The strongest peak of energy loss can lie far higher. Over 8 eV ε₁ often grazes zero, so the plasmon can be many eV wide, and another zero could have counted. Its energy hasn't been tested against measurement.", "The remaining notes are on the crystal's structure and ground state.", "r²SCAN can choose the wrong magnetic order in a metal."], "structure": {"cell": {"a": 3.412, "b": 3.481, "c": 4.53}, "sites": [["Gd", "1a", 0, 0, 0], ["In", "1h", 0.5, 0.5, 0.5]], "relaxed_in": "r²SCAN", "starting_structure": "a calculated one from the Materials Project"}, "values": {"unscreened_plasma_energy_of_free_electrons_eV": 3.86, "least_unscreened_plasma_energy_over_polarisations_eV": 2.52, "polarisation_of_plasmon_and_onset": "along a", "lowest_plasmon_eV": 12.38, "interband_onset_eV": null, "reflectance_percent": {"450 nm": 51, "550 nm": 52, "633 nm": 51, "650 nm": 50}, "permittivity_at_633_nm": {"ε1": 2.9, "ε2": 19}, "dip_in_reflectance": {"wavelength_nm": 720, "reflectance_percent": 48}, "interband_ε2": {"0.5 eV": 39, "0.75 eV": 32, "1 eV": 27, "1.25 eV": 18, "1.5 eV": 17, "2 eV": 19, "3 eV": 13, "5 eV": 7.3}, "colour_CIELAB": {"L*": 77, "a*": -3, "b*": 1, "C*": 3}, "sunlight_absorbed_by_an_opaque_piece_percent": 45, "daylight_through_a_10_nm_film_percent": 23, "width_of_hyperbolic_range_eV": 0.0, "absorption_of_a_small_sphere_in_water_um2_per_um3": {"400 to 700 nm": 16, "700 to 1350 nm": 6.8}, "mean_interband_ε2_from_800_to_2500_nm": 26}, "ground_state": {"method": "r²SCAN", "program": "dft", "energy_above_hull_meV_per_atom": 0, "magnetic_order": "antiferromagnetic"}, "notes_on_the_results": {"notes": ["The free electrons' plasma energy is 3.86 eV (4.5 along a, 4.3 along b and 2.5 along c). The plasmon is given for light polarised along a, where the crystal conducts best. That polarisation's ε₁ first rises through zero at 1.47 eV, but with an ε₂ of 19 that is too damped to count as a plasmon. The lowest zero that is sharp, or has little loss, is the plasmon at 12.38 eV.", "For light polarised along a, the ε₂ of the transitions between bands is already over 1 at 0.3 eV, the lowest energy that is looked at, so no onset is given. A clear window, in which it stays under 1 just above the plasmon, is looked for only where the plasmon lies under 5 eV.", "At 633 nm, depending on the polarisation, it reflects 55% along a, 52% along b and 46% along c, a contrast of 9 points.", "The absorption of a small sphere of it in water has no strong, clear peak between 0.5 and 5 eV, but rises to 70 μm² per μm³ by 5 eV. The sphere's plasmon needs ε₁ near −3.5 and a small ε₂.", "From 3.67 eV to 4.77 eV, ε₁ is negative for one polarisation and positive for another, and that is the widest of several such stretches. But to count as hyperbolic it has to be larger in size than ε₂ in both, and no such range is 0.05 eV wide. Within that stretch it comes nearest at 4.39 eV, where ε is −1.5 + 8.5i along a, −2.1 + 9.7i along b and 1.7 + 7.9i along c.", "The remaining notes are on the crystal's structure and ground state.", "The crystal's structure is within 0.1 Å of space group P4/mmm.", "The crystal's relaxation began in space group P4/mmm with 2 atoms in the primitive cell, and didn't keep that symmetry."]}, "run_times": {"this_property": ["r²SCAN single point with independent-particle optics (4 atoms, 1,960 k-points, 55 empty bands, spin-polarised): 12 min on 16 vCPUs (AMD EPYC)."]}}